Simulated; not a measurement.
{"property": "core-level binding energies and their shifts (XPS)", "surface": "bare Ru(0001)", "species": "Si(nPr)Cl3 (trichloro(propyl)silane), after a reaction on the surface. It is split into C3H7Cl2Si (bonded to the surface's Ru) and Cl (bonded to the surface's Ru). Within the adsorbate 1 Si–Cl bond opened.", "structure_from": "r²SCAN+rVV10 in our DFT code relaxed it, after a search with a learned potential. That search was for the whole adsorbate and met this product on the way, so other products may lie lower, and the barrier to it wasn't calculated. In that functional it lies at -3.35 eV from the clean slab and the free adsorbate.", "series": ["Core levels of the products of the adsorption of Si(nPr)Cl3 on the close-packed faces of bare metals, changing the metal", "Core levels of the products of the adsorption of Si(nPr)Cl3 on the metals, nitrides and oxides that meet in selective deposition, changing the surface", "Core levels of the products of the adsorption of Si(nPr)Cl3 on Ru(0001), changing how the surface is ended"], "slab": "The slab was cut from the bulk crystal, with 4 atomic layers. The lowest 2 are held at the bulk's places. Here its cell has 64 Ru, Si, 3 C, 7 H and 3 Cl in all, on 1.01 nm², which makes 0.99 of the added species per nm².", "definition": "A binding energy is the energy that takes one electron out of that atom's core shell, with the other electrons relaxed and the nuclei held, as in the main line of an X-ray photoelectron spectrum (XPS). It counts from the Fermi level. For a shift from a gas, the clean face's work function is added. A shift is this line less the other, so that a positive one is a higher binding energy. Its initial-state part is the change in the depth of the shell's Kohn–Sham level without a hole, and its final-state part is the rest, which is negative where the hole is better screened. Satellites, multiplets and vibrations are left out.", "method": "Plane-wave PAW DFT in VASP 6.6.1, in r²SCAN, RPBE and PBEsol, all on that one structure, with a cutoff of 450 eV, real-space projectors, Gaussian smearing of 0.15 eV, a shifted 3×3 mesh, and the Coulomb kernel cut off across the vacuum. The PAW files are Ru, Si_GW, C, H and Cl_GW. Each energy is the difference of two self-consistent total energies, with and without the hole (ΔSCF). The hole is spherical and has no spin, and the rest of the core is frozen. The runs have no spin. The electron goes to the Fermi level. Our own classical correction, for a charge and its mirror image with the calculated dipole, takes out the repulsion of the hole's periodic images. Charges are Bader's, from critic2, and count the hole's own. They're only a rough guide to a shift, since a hole makes its atom's basin swell, and the border between two atoms of one element moves easily. So a species' gain of Bader electrons overstates what the hole draws from the slab, most of all where its atom is bonded to the surface. A bond here is a distance within about 0.4 Å of the sum of two covalent radii. For H that is 0.3 Å, so a line's fragment may be named without an H that bridges to the surface.", "scale": "The calculation gives only differences, so each functional is made to match one measured line of each element, which no shift depends on: Si 2p3/2 at 107.1 eV in SiH4 gas (our estimate from the 107.3 eV that Ozaki et al., 2016 give for Si 2p, which we take for the doublet's centre); Cl 2p3/2 at 207.39 eV in HCl gas (as given by Beach, 1985); C 1s at 290.84 eV in CH4 gas (as given by Wang and Chong, 2025); Ru 3d5/2 at 280 eV from the Fermi level in ruthenium (as given by the X-Ray Data Booklet).", "known_errors": "Our lab check was on faces of metals, clean and with atoms or small molecules. r²SCAN missed 19 measured shifts of the substrate's own top atoms by 0.07 eV on average, or 20% of their mean size (RPBE by 0.06 eV and PBEsol by 0.06 eV), and by 0.1 at most, and had the right sign in 15 of the 15 of 0.2 eV or more. It missed 34 binding energies by 0.20 eV on average, or 0.05% (RPBE by 0.26 eV and PBEsol by 0.27 eV), and by 0.7 at most. In a change of those from one species or surface to another it missed by 0.29 eV, or 23% of the changes' mean size. That met our own marks. It had no case like this one, with such a species on this sort of substrate, so these values' errors may be larger. On the molecules by which we chose the PAW files, r²SCAN's shifts differed on average from those of all-electron PySCF, whose whole core relaxes, by 0.18 eV for Si (7%; 6 molecules; 0.11 eV in the final-state part alone), 0.09 eV for Cl (3%; 7 molecules; 0.03 eV in the final-state part alone), 0.05 eV for C (1%; 10 molecules; 0.03 eV in the final-state part alone) and 0.34 eV for Ru (5%; 3 molecules; 0.07 eV in the final-state part alone). In tests on Al, Cu or Ru, a line moved by 0.02 eV on average and 0.07 at most with the holes twice as far apart, at the same coverage (6 holes, in PBEsol); by 0.01 eV on average and 0.02 at most with a finer k-mesh (6 holes, in PBEsol); by 0.04 eV on average and 0.14 at most with a cutoff of 600 eV and exact projectors (6 holes, in r²SCAN). At the top of a tall species the holes' distance moved one by 0.11 eV. No thicker slab of a metal was tested. No shift of a surface species from a free molecule was checked against measurements, and such a one also has the error of the face's vacuum level. The lines are for this coverage, and include the field of the species in the other cells. In three PBEsol tests outside metals, a quarter of the coverage moved a line by 0.14 to 0.37 eV, or 14 to 27% of the species' change to the vacuum level. A line also depends on its structure: bonds 0.02 Å shorter moved one molecule's Hf 4f by 0.22 eV.", "substrate": {"about": "Its own lines are of a hole in a supercell of 96 atoms of the bulk crystal, at the slab's calculated lattice. The scales' crystals have lattices of their own, so even a pure metal's line can differ a little from the one that sets its scale.", "binding_energy_eV": {"Ru 3d5/2": {"r²SCAN": 279.99, "RPBE": 280.0, "PBEsol": 279.99}}, "clean_face's_work_function_eV": {"r²SCAN": 5.05, "RPBE": 4.87, "PBEsol": 5.17}, "work_function_with_the_species_in_r²SCAN_eV": 4.45}, "lines": [{"line": "Si 2p3/2", "atom": "Si1", "which_is": "Si in C3H7Cl2Si, bonded to C and 2 Cl, and to Ru of the surface", "atoms_like_it_with_itself": 1, "bond_lengths_ang": {"C": [1.87], "Cl": [2.2, 2.21], "surface Ru": [2.29]}, "height_over_the_clean_face's_outermost_heavy_atom_ang": 2.2, "binding_energy_eV": {"r²SCAN": 100.78, "RPBE": 100.76, "PBEsol": 100.79}, "shifts": [{"from": "free Si(nPr)Cl3's Si bonded to C and 3 Cl", "eV": {"r²SCAN": -3.08, "RPBE": -3.05, "PBEsol": -2.79}, "initial-state_part_in_r²SCAN_eV": -0.37, "final-state_part_in_r²SCAN_eV": -2.71}], "in_r²SCAN": {"bader_charge_without_and_with_the_hole_e": [1.99, 1.07], "species'_gain_of_bader_electrons_with_the_hole": 1.14, "correction_for_the_hole's_images_already_included_eV": -0.01}}, {"line": "Cl 2p3/2", "atom": "Cl2", "which_is": "Cl, bonded to 3 Ru of the surface", "atoms_like_it_with_itself": 1, "bond_lengths_ang": {"surface Ru": [2.47, 2.49, 2.49]}, "height_over_the_clean_face's_outermost_heavy_atom_ang": 1.9, "binding_energy_eV": {"r²SCAN": 198.89, "RPBE": 198.96, "PBEsol": 199.01}, "shifts": [{"from": "free Si(nPr)Cl3's Cl bonded to Si", "eV": {"r²SCAN": -2.21, "RPBE": -2.22, "PBEsol": -1.94}, "initial-state_part_in_r²SCAN_eV": 1.1, "final-state_part_in_r²SCAN_eV": -3.31}], "in_r²SCAN": {"bader_charge_without_and_with_the_hole_e": [-0.48, -0.04], "species'_gain_of_bader_electrons_with_the_hole": 0.61, "correction_for_the_hole's_images_already_included_eV": 0.0}}, {"line": "C 1s", "atom": "C3", "which_is": "C in C3H7Cl2Si, bonded to 2 H, C and Si", "atoms_like_it_with_itself": 1, "bond_lengths_ang": {"H": [1.1, 1.1], "C": [1.53], "Si": [1.87]}, "height_over_the_clean_face's_outermost_heavy_atom_ang": 3.7, "binding_energy_eV": {"r²SCAN": 283.97, "RPBE": 284.03, "PBEsol": 284.03}, "shifts": [{"from": "free Si(nPr)Cl3's C bonded to 2 H, C and Si", "eV": {"r²SCAN": -1.6, "RPBE": -1.66, "PBEsol": -1.5}, "initial-state_part_in_r²SCAN_eV": 0.32, "final-state_part_in_r²SCAN_eV": -1.92}], "in_r²SCAN": {"bader_charge_without_and_with_the_hole_e": [-0.67, -1.36], "species'_gain_of_bader_electrons_with_the_hole": 0.7, "correction_for_the_hole's_images_already_included_eV": -0.13}}, {"line": "Cl 2p3/2", "atom": "Cl4", "which_is": "Cl in C3H7Cl2Si, bonded to Si, and to Ru of the surface", "atoms_like_it_with_itself": 2, "bond_lengths_ang": {"Si": [2.21], "surface Ru": [2.53]}, "height_over_the_clean_face's_outermost_heavy_atom_ang": 2.5, "binding_energy_eV": {"r²SCAN": 199.14, "RPBE": 199.14, "PBEsol": 199.13}, "shifts": [{"from": "free Si(nPr)Cl3's Cl bonded to Si", "eV": {"r²SCAN": -1.96, "RPBE": -2.03, "PBEsol": -1.82}, "initial-state_part_in_r²SCAN_eV": 0.91, "final-state_part_in_r²SCAN_eV": -2.87}], "in_r²SCAN": {"bader_charge_without_and_with_the_hole_e": [-0.68, -0.09], "species'_gain_of_bader_electrons_with_the_hole": 0.64, "correction_for_the_hole's_images_already_included_eV": -0.02}}, {"line": "C 1s", "atom": "C5", "which_is": "C in C3H7Cl2Si, bonded to 2 H and 2 C", "atoms_like_it_with_itself": 1, "bond_lengths_ang": {"H": [1.1, 1.1], "C": [1.52, 1.53]}, "height_over_the_clean_face's_outermost_heavy_atom_ang": 3.7, "binding_energy_eV": {"r²SCAN": 284.51, "RPBE": 284.55, "PBEsol": 284.49}, "shifts": [{"from": "free Si(nPr)Cl3's C bonded to 2 H and 2 C", "eV": {"r²SCAN": -1.46, "RPBE": -1.52, "PBEsol": -1.39}, "initial-state_part_in_r²SCAN_eV": 0.37, "final-state_part_in_r²SCAN_eV": -1.83}], "in_r²SCAN": {"bader_charge_without_and_with_the_hole_e": [0.08, -1.06], "species'_gain_of_bader_electrons_with_the_hole": 0.54, "correction_for_the_hole's_images_already_included_eV": -0.16}}, {"line": "C 1s", "atom": "C6", "which_is": "C in C3H7Cl2Si, bonded to 3 H and C", "atoms_like_it_with_itself": 1, "bond_lengths_ang": {"H": [1.09, 1.09, 1.09], "C": [1.52]}, "height_over_the_clean_face's_outermost_heavy_atom_ang": 4.9, "doubt": "With a hole in every cell the work function is under 2 eV, so the species probably draws too many electrons. In one such test, putting the holes twice as far apart cut those by 30%, and the line by 0.11 eV. The hole draws much of an electron from the slab, although it lies over 4 Å above the surface. That state may be weak in a spectrum, whose main line would then lie higher.", "binding_energy_eV": {"r²SCAN": 284.82, "RPBE": 285.0, "PBEsol": 284.83}, "shifts": [{"from": "free Si(nPr)Cl3's C bonded to 3 H and C", "eV": {"r²SCAN": -0.92, "RPBE": -0.87, "PBEsol": -0.81}, "initial-state_part_in_r²SCAN_eV": 0.38, "final-state_part_in_r²SCAN_eV": -1.3}], "in_r²SCAN": {"bader_charge_without_and_with_the_hole_e": [0.02, -1.11], "species'_gain_of_bader_electrons_with_the_hole": 0.54, "correction_for_the_hole's_images_already_included_eV": -0.4}}, {"line": "Ru 3d5/2", "atom": "Ru7", "which_is": "surface Ru bonded to 9 Ru, and to Cl of the species", "atoms_like_it_with_itself": 5, "bond_lengths_ang": {"Ru": "2.59 to 2.73", "species Cl": [2.49]}, "height_over_the_clean_face's_outermost_heavy_atom_ang": 0.0, "binding_energy_eV": {"r²SCAN": 279.73, "RPBE": 279.75, "PBEsol": 279.77}, "shifts": [{"from": "the substrate's own line", "eV": {"r²SCAN": -0.26, "RPBE": -0.25, "PBEsol": -0.22}, "initial-state_part_in_r²SCAN_eV": -0.2, "final-state_part_in_r²SCAN_eV": -0.06}], "in_r²SCAN": {"bader_charge_without_and_with_the_hole_e": [0.07, -0.21], "correction_for_the_hole's_images_already_included_eV": 0.0}}, {"line": "Ru 3d5/2", "atom": "Ru8", "which_is": "surface Ru bonded to 9 Ru, and to Si of the species", "atoms_like_it_with_itself": 1, "bond_lengths_ang": {"Ru": "2.59 to 2.76", "species Si": [2.29]}, "height_over_the_clean_face's_outermost_heavy_atom_ang": 0.0, "binding_energy_eV": {"r²SCAN": 279.62, "RPBE": 279.63, "PBEsol": 279.62}, "shifts": [{"from": "the substrate's own line", "eV": {"r²SCAN": -0.37, "RPBE": -0.36, "PBEsol": -0.38}, "initial-state_part_in_r²SCAN_eV": -0.45, "final-state_part_in_r²SCAN_eV": 0.08}], "in_r²SCAN": {"bader_charge_without_and_with_the_hole_e": [-0.38, -0.66], "correction_for_the_hole's_images_already_included_eV": 0.0}}], "agreement_of_the_functionals": {"shifts_whose_sign_they_agree_on": 8, "shifts_whose_sign_they_disagree_on": 0, "their_mean_span": "0.15 eV, or 10% of the shifts' mean size"}, "clean_face's_top_atoms'_binding_energies_in_r²SCAN_eV": ["Ru bonded to 9 Ru, 0.0 Å deep: 279.65", "Ru bonded to 12 Ru, 2.0 Å deep: 280.16"], "structure": {"about": "In Å, with z along the outward normal. The atoms with lines are numbered, and the rest of the species and the slab's nearest atoms follow.", "cell_ang": [[10.788, 0.0, 0.0], [-5.394, 9.343, 0.0], [0.0, 0.0, 23.0]], "atoms": ["Si1 0.00 0.00 0.00", "Cl2 4.04 -1.52 -0.23", "C3 0.00 -1.05 1.55", "Cl4 -1.67 1.40 0.37", "C5 -1.07 -2.13 1.53", "C6 -1.03 -3.03 2.76", "Ru7 5.40 -0.74 -2.16", "Ru8 -0.01 -0.76 -2.16", "H -1.18 -2.46 3.67", "H -0.06 -3.53 2.83", "H -1.80 -3.80 2.70", "H -0.95 -2.74 0.62", "H -2.06 -1.67 1.44", "H 1.00 -1.50 1.61", "H -0.11 -0.39 2.43", "Cl 1.58 1.48 0.39", "Ru 2.71 -0.77 -2.18", "Ru 4.05 -3.08 -2.16", "Ru 1.38 1.61 -2.14", "Ru -1.38 1.60 -2.14", "Ru 4.05 0.04 -4.23", "Ru 5.40 -2.30 -4.23", "Ru 6.75 0.03 -4.22", "Ru -1.35 0.03 -4.23", "Ru 1.35 0.04 -4.23", "Ru 0.01 -2.32 -4.25", "Ru -1.35 -3.08 -2.17", "Ru -2.70 -0.78 -2.18", "Ru 1.32 -3.10 -2.18", "Ru 6.73 1.62 -2.18", "Ru 4.07 1.63 -2.18", "Ru 6.77 -3.10 -2.18"]}, "run_times": ["the ground state of a slab in VASP, in PBEsol and then RPBE and then r²SCAN (78 atoms): 1,199 s on 16 vCPUs (AMD EPYC).", "a core hole of a slab in VASP, in PBEsol and then RPBE and then r²SCAN, 8 runs (78 atoms): 1,172 to 2,641 s each on 16 vCPUs (AMD EPYC)."]}